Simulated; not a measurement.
{"material": "LaCu₂ on AlGaN₂(0001)", "family": "contacts to nitride semiconductors", "design": {"semiconductor": "AlGaN2", "face": "(0001)", "contact": "LaCu2"}, "name": "LaCu₂ on AlGaN₂(0001)", "semiconductor": "AlGaN2", "semiconductor_face": "(0001)", "contact": "LaCu2", "contact_structure": "relaxed from COD 1524225", "contact_space_group": "P6/mmm", "spin": "none, so any magnetic order is left out", "terminating_element": null, "segregated_element": null, "method": "Periodic cells of alternating semiconductor and contact, each with two interfaces and its own orientation of the contact, which takes the strain. The learned potential PET-MAD chose each cell's endings and arrangement. Our DFT code then relaxed all but the semiconductor's middle in r²SCAN (PAW, 480 eV). A barrier joins r²SCAN's Fermi level to the bulk's HSE06 band edges through the electrostatic potential in that middle, with spin–orbit coupling in the valence edge. It is the named face's, and the interface energy is the mean of that face's and the opposite one's. The interface energy is against the bulk semiconductor and the strained contact, whose strain energy is the learned potential's, at the chemical potentials given, which are in the middle of any range that is left free, and against the pure element for any added atoms. That with no reservoir has each cell at the potentials that favour it least, of those that the two crystals allow with the difference between the two mixed elements held as given. A relaxation has settled once its forces are under 0.12 eV/Å and the next step promises under 0.03 eV, or once they are under 0.35 eV/Å and two steps have gained under 0.03 eV.", "check_against_measurements": {"summary": "This method failed its comparison with measurements on such contacts. Against published electron barriers of 13 contacts on GaN and AlN, it was 1.16 eV off (root mean square), though studies of n-type and p-type layers differ by more than that among themselves. Within one study, the difference between two contacts was 1.00 eV off, which is worse than the 0.42 eV of predicting none. AlGaN₂, BN, most compounds and interface energies are unchecked. That comparison came before the search was made to favour stoichiometric faces, and a rerun of most of its cases was still worse than predicting none. The calculated gaps of GaN and AlN are 3.15 and 5.61 eV, against a measured 3.43 (Liu et al., MRS Proceedings) and 6.02 (Physical Review B 82, 075208, 2010). So these values are this method's, and aren't known to be a real contact's.", "properties": {}}, "notes": ["across this face the ordered alloy is a stack of pure planes, and each face is tried with only three of its four endings, so which parent compound's layer the contact meets, and a surplus of up to a plane, needn't be a preference", "on this polar face the barrier is rough, as the potential's slope in the semiconductor's middle is followed in a straight line to the face", "every interface is clean and at 0 K; the search lets the outer 3 to 4 Å of each crystal mix, which for a reactive metal can take up most or all of the contact, as that may be only 11 Å thick", "the search is short and can miss the lowest arrangement, and the barriers have no image lowering or band bending", "the k-mesh is shifted to leave out the zone's centre, so states at a band's very edge aren't sampled; a negative barrier means that the Fermi level lies in the band, and its size is rough", "VASP supplied the band edges' small steps from the k-mesh to the true extrema, and the spin–orbit shift", "the two mixed elements' chemical potentials differ as the energies of formation of AlN and GaN do, or as nearly as the contact allows", "in choosing the cells, any more or less N than a stoichiometric face has was priced at whichever end of the semiconductor's range of chemical potentials favours it least", "AlGaN₂ is an ordered crystal, which stands for the alloy with equal parts", "the search could add or remove outer atoms, so the element that meets the contact needn't be the one that usually ends this face"], "caution": "Some of these results are doubtful; see the notes after them.", "electron_barrier_eV": 1.52, "hole_barrier_eV": 2.66, "hse06_band_gap_eV": 4.18, "interface_energy_J_per_m2": 0.52, "interface_energy_with_no_reservoir_J_per_m2": 0.82, "values_are": "means over the cells", "cells_without_a_result": 0, "barrier_standard_error_eV": 0.26, "barrier_standard_error_is": "from these cells' scatter", "chemical_potentials_against_the_elements_eV": {"Al": -2.6, "Ga": -0.65, "N": -0.65, "La": -0.3, "Cu": -0.15}, "cells": [{"contact_face": "(10-11)", "contact_strains_percent": [-0.8, -6.4], "area_angstrom2": 42.8, "formula": "Al20Cu16Ga25La11N45", "electron_barrier_eV": 2.07, "hole_barrier_eV": 2.11, "interface_energy_J_per_m2": 0.5, "rough_electron_barrier_at_the_opposite_face_eV": 1.16, "k_mesh": [6, 4, 1], "largest_force_eV_per_angstrom": 0.069, "relaxation_settled": true, "thickest_mixed_layer_angstrom": 1.7, "contact_atoms": 27, "contact_atoms_over_3.6_angstrom_from_the_semiconductors": 18, "structure_from_the_learned_potential": {"lattice_angstrom": [[0.0, 5.448, 0.0], [-7.864, -2.724, 0.0], [-2.396, -1.23, 37.016]], "species": ["La", "La", "Cu", "Cu", "Cu", "Cu", "La", "La", "La", "N", "N", "N", "N", "N", "Ga", "Ga", "Ga", "Ga", "Ga", "N", "N", "N", "N", "N", "Al", "Al", "Al", "Al", "Al", "N", "N", "N", "N", "N", "Ga", "Ga", "Ga", "Ga", "Ga", "N", "N", "N", "N", "N", "Al", "Al", "Al", "Al", "Al", "N", "N", "N", "N", "N", "Ga", "Ga", "Ga", "Ga", "Ga", "N", "N", "N", "N", "N", "Al", "Al", "Al", "Al", "Al", "N", "N", "N", "N", "N", "Ga", "Ga", "Ga", "Ga", "Ga", "Al", "N", "N", "N", "N", "N", "Al", "Al", "Al", "Al", "Ga", "Ga", "N", "N", "N", "N", "Ga", "N", "Ga", "La", "La", "Ga", "Cu", "Cu", "Cu", "Cu", "La", "La", "Cu", "Cu", "Cu", "Cu", "La", "La", "Cu", "Cu", "Cu", "Cu"], "cartesian_positions_angstrom": [[-6.056, 0.328, -16.095], [-1.912, 2.01, -16.038], [-4.915, 2.964, -15.389], [-0.95, 4.62, -14.77], [-6.914, -1.664, -14.132], [-3.926, 1.057, -14.146], [-3.879, 3.863, -12.684], [-6.626, 1.226, -12.566], [-1.44, 1.038, -12.377], [-3.123, -0.043, -10.658], [-1.582, 2.68, -10.632], [0.003, 5.424, -10.615], [-4.761, 2.75, -10.616], [-6.278, 0.066, -10.501], [-3.207, 1.794, -9.895], [-1.566, 4.479, -9.878], [-7.817, -0.903, -9.841], [-4.729, -0.876, -9.833], [-6.276, 1.886, -9.743], [-3.154, 1.81, -7.944], [-1.57, 4.53, -7.931], [0.001, 1.812, -7.911], [-4.712, -0.907, -7.901], [-6.29, 1.83, -7.846], [-1.579, 2.718, -7.329], [-3.138, -0.0, -7.323], [-6.29, -0.004, -7.298], [-0.016, 0.001, -7.296], [-4.703, 2.73, -7.292], [-6.293, -0.002, -5.428], [-3.144, 0.002, -5.445], [-4.712, 2.726, -5.425], [-0.008, 0.001, -5.427], [-1.576, 2.723, -5.449], [-7.868, -0.906, -4.75], [-4.715, -0.904, -4.749], [-6.292, 1.819, -4.751], [-1.577, 4.537, -4.752], [-3.142, 1.814, -4.75], [-7.864, -0.908, -2.798], [-4.718, -0.908, -2.798], [-6.291, 1.816, -2.798], [-1.573, 4.54, -2.798], [-3.145, 1.816, -2.798], [-6.291, 0.0, -2.226], [-3.145, 0.0, -2.226], [-4.718, 2.724, -2.226], [0.0, 0.0, -2.226], [-1.573, 2.724, -2.226], [-6.291, 0.0, -0.334], [-3.145, 0.0, -0.334], [-4.718, 2.724, -0.334], [0.0, 0.0, -0.334], [-1.573, 2.724, -0.334], [-7.864, -0.908, 0.334], [-4.718, -0.908, 0.334], [-6.291, 1.816, 0.334], [-1.573, 4.54, 0.334], [-3.145, 1.816, 0.334], [-7.864, -0.908, 2.3], [-4.718, -0.908, 2.3], [-6.291, 1.816, 2.3], [-1.573, 4.54, 2.3], [-3.145, 1.816, 2.3], [-6.291, 0.0, 2.872], [-3.145, 0.0, 2.872], [-4.718, 2.724, 2.872], [0.0, 0.0, 2.872], [-1.573, 2.724, 2.872], [-6.295, 0.0, 4.762], [-3.142, -0.0, 4.787], [-4.72, 2.725, 4.761], [-0.006, -0.002, 4.785], [-1.572, 2.73, 4.777], [-7.862, -0.904, 5.417], [-4.73, -0.912, 5.415], [-6.283, 1.812, 5.416], [-1.572, 4.537, 5.439], [-3.149, 1.828, 5.416], [-7.796, 2.74, 7.923], [0.003, 1.811, 7.387], [-4.744, -0.909, 7.373], [-3.148, 1.834, 7.378], [-1.568, 4.531, 7.495], [-6.269, 1.809, 7.378], [-3.213, 0.036, 7.907], [-6.302, 0.009, 7.97], [-4.712, 2.732, 7.98], [-1.571, 2.65, 7.989], [-1.605, 4.561, 9.912], [-6.274, 1.831, 10.616], [-3.205, 0.02, 9.786], [-6.317, 0.032, 9.867], [-4.771, 2.755, 9.853], [-1.514, 2.705, 9.935], [-4.752, -0.89, 10.526], [0.033, 5.455, 9.862], [-7.804, -0.947, 10.67], [-3.26, 1.809, 11.352], [-0.53, 3.947, 12.942], [-4.835, -0.593, 13.03], [-7.329, -1.472, 13.068], [-5.58, 2.169, 13.443], [-3.39, -1.824, 14.612], [-7.387, -2.901, 15.212], [-2.378, 0.927, 15.397], [-6.218, -0.358, 15.745], [-1.242, 3.651, 15.928], [-5.031, 2.329, 15.893], [-0.556, 2.1, 17.766], [-4.49, 0.803, 17.809], [-3.378, 3.442, 18.211], [-7.283, 2.072, 18.396], [-2.213, 0.588, 18.668], [-6.126, -0.681, 18.964], [-1.801, -0.948, 20.613], [-5.593, -1.918, 21.131]]}, "structure_relaxed_in_r2scan": {"lattice_angstrom": [[0.0, 5.448, 0.0], [-7.864, -2.724, 0.0], [-2.309, -1.257, 37.158]], "species": ["La", "La", "Cu", "Cu", "Cu", "Cu", "La", "La", "La", "N", "N", "N", "N", "N", "Ga", "Ga", "Ga", "Ga", "Ga", "N", "N", "N", "N", "N", "Al", "Al", "Al", "Al", "Al", "N", "N", "N", "N", "N", "Ga", "Ga", "Ga", "Ga", "Ga", "N", "N", "N", "N", "N", "Al", "Al", "Al", "Al", "Al", "N", "N", "N", "N", "N", "Ga", "Ga", "Ga", "Ga", "Ga", "N", "N", "N", "N", "N", "Al", "Al", "Al", "Al", "Al", "N", "N", "N", "N", "N", "Ga", "Ga", "Ga", "Ga", "Ga", "Al", "N", "N", "N", "N", "N", "Al", "Al", "Al", "Al", "Ga", "Ga", "N", "N", "N", "N", "Ga", "N", "Ga", "La", "La", "Ga", "Cu", "Cu", "Cu", "Cu", "La", "La", "Cu", "Cu", "Cu", "Cu", "La", "La", "Cu", "Cu", "Cu", "Cu"], "cartesian_positions_angstrom": [[-6.122, 0.32, -16.173], [-1.914, 1.97, -16.051], [-4.951, 2.95, -15.459], [-1.024, 4.612, -14.817], [-6.908, -1.688, -14.167], [-3.971, 1.03, -14.191], [-3.911, 3.846, -12.742], [-6.655, 1.201, -12.619], [-1.43, 1.057, -12.404], [-3.119, -0.042, -10.623], [-1.577, 2.671, -10.575], [0.0, 5.429, -10.579], [-4.744, 2.758, -10.578], [-6.282, 0.071, -10.491], [-3.2, 1.791, -9.893], [-1.568, 4.482, -9.881], [-7.816, -0.906, -9.841], [-4.726, -0.872, -9.846], [-6.275, 1.886, -9.765], [-3.154, 1.808, -7.917], [-1.57, 4.531, -7.907], [0.003, 1.812, -7.889], [-4.715, -0.903, -7.889], [-6.289, 1.832, -7.844], [-1.579, 2.718, -7.332], [-3.138, -0.002, -7.325], [-6.289, 0.001, -7.306], [-0.013, 0.0, -7.303], [-4.705, 2.732, -7.303], [-6.291, -0.001, -5.42], [-3.143, 0.001, -5.431], [-4.712, 2.726, -5.418], [-0.005, 0.0, -5.418], [-1.574, 2.722, -5.436], [-7.867, -0.906, -4.756], [-4.715, -0.905, -4.756], [-6.29, 1.818, -4.757], [-1.576, 4.536, -4.758], [-3.142, 1.814, -4.756], [-7.864, -0.908, -2.798], [-4.718, -0.908, -2.798], [-6.291, 1.816, -2.798], [-1.573, 4.54, -2.798], [-3.145, 1.816, -2.798], [-6.291, 0.0, -2.226], [-3.145, 0.0, -2.226], [-4.718, 2.724, -2.226], [0.0, 0.0, -2.226], [-1.573, 2.724, -2.226], [-6.291, 0.0, -0.334], [-3.145, 0.0, -0.334], [-4.718, 2.724, -0.334], [0.0, 0.0, -0.334], [-1.573, 2.724, -0.334], [-7.864, -0.908, 0.334], [-4.718, -0.908, 0.334], [-6.291, 1.816, 0.334], [-1.573, 4.54, 0.334], [-3.145, 1.816, 0.334], [-7.864, -0.908, 2.3], [-4.718, -0.908, 2.3], [-6.291, 1.816, 2.3], [-1.573, 4.54, 2.3], [-3.145, 1.816, 2.3], [-6.291, 0.0, 2.872], [-3.145, 0.0, 2.872], [-4.718, 2.724, 2.872], [0.0, 0.0, 2.872], [-1.573, 2.724, 2.872], [-6.295, -0.002, 4.756], [-3.144, -0.0, 4.769], [-4.718, 2.724, 4.755], [-0.002, -0.002, 4.766], [-1.571, 2.727, 4.761], [-7.865, -0.907, 5.43], [-4.727, -0.911, 5.427], [-6.286, 1.812, 5.425], [-1.572, 4.536, 5.441], [-3.146, 1.825, 5.429], [-7.832, 2.722, 7.94], [0.001, 1.81, 7.388], [-4.737, -0.909, 7.375], [-3.146, 1.834, 7.382], [-1.57, 4.531, 7.416], [-6.28, 1.81, 7.374], [-3.177, 0.018, 7.921], [-6.298, 0.007, 7.983], [-4.722, 2.728, 7.997], [-1.568, 2.691, 7.999], [-1.613, 4.564, 10.192], [-6.296, 1.837, 10.654], [-3.197, -0.006, 9.777], [-6.305, 0.033, 9.872], [-4.786, 2.754, 9.865], [-1.496, 2.709, 9.914], [-4.753, -0.895, 10.555], [0.021, 5.446, 9.845], [-7.792, -0.954, 10.66], [-3.223, 1.794, 11.309], [-0.49, 3.836, 13.071], [-4.756, -0.628, 13.046], [-7.267, -1.59, 13.034], [-5.53, 2.092, 13.492], [-3.404, -1.837, 14.693], [-7.36, -2.942, 15.265], [-2.366, 0.903, 15.456], [-6.186, -0.402, 15.772], [-1.233, 3.638, 16.051], [-5.02, 2.274, 15.973], [-0.532, 2.059, 17.849], [-4.464, 0.73, 17.874], [-3.382, 3.37, 18.341], [-7.243, 2.026, 18.471], [-2.179, 0.526, 18.729], [-6.116, -0.705, 19.028], [-1.772, -1.004, 20.721], [-5.555, -1.972, 21.162]]}}, {"contact_face": "(10-11)", "contact_strains_percent": [-0.8, -6.4], "area_angstrom2": 42.8, "formula": "Al20Cu16Ga25La11N46", "electron_barrier_eV": 1.3, "hole_barrier_eV": 2.89, "interface_energy_J_per_m2": 0.62, "rough_electron_barrier_at_the_opposite_face_eV": 1.24, "k_mesh": [6, 4, 1], "largest_force_eV_per_angstrom": 0.106, "relaxation_settled": true, "thickest_mixed_layer_angstrom": 0.0, "contact_atoms": 27, "contact_atoms_over_3.6_angstrom_from_the_semiconductors": 19, "structure_from_the_learned_potential": {"lattice_angstrom": [[0.0, 5.448, 0.0], [-7.864, -2.724, 0.0], [-3.092, -3.472, 36.921]], "species": ["La", "La", "Cu", "Cu", "Cu", "Cu", "La", "La", "La", "N", "N", "N", "N", "N", "Ga", "Ga", "Ga", "Ga", "Ga", "N", "N", "N", "N", "N", "Al", "Al", "Al", "Al", "Al", "N", "N", "N", "N", "N", "Ga", "Ga", "Ga", "Ga", "Ga", "N", "N", "N", "N", "N", "Al", "Al", "Al", "Al", "Al", "N", "N", "N", "N", "N", "Ga", "Ga", "Ga", "Ga", "Ga", "N", "N", "N", "N", "N", "Al", "Al", "Al", "Al", "Al", "N", "N", "N", "N", "N", "Ga", "Ga", "Ga", "Ga", "Ga", "Al", "N", "N", "N", "N", "N", "Al", "Al", "Al", "Al", "Ga", "Ga", "N", "N", "N", "N", "Ga", "Ga", "N", "Ga", "La", "La", "N", "Cu", "Cu", "Cu", "Cu", "La", "La", "Cu", "Cu", "Cu", "Cu", "La", "La", "Cu", "Cu", "Cu", "Cu"], "cartesian_positions_angstrom": [[-2.674, 3.055, -16.056], [-6.408, 2.06, -16.068], [-7.565, -0.572, -15.373], [-3.578, 0.395, -14.663], [-0.739, 4.052, -14.154], [-5.573, -1.32, -14.117], [-0.767, 1.163, -12.699], [-5.865, 1.189, -12.567], [-3.229, 3.768, -12.366], [-1.59, 2.681, -10.647], [-3.143, -0.053, -10.627], [-7.829, -2.689, -10.606], [-4.719, 2.695, -10.615], [-6.309, 0.065, -10.508], [-1.509, 4.522, -9.887], [-3.15, 1.752, -9.88], [-4.768, -0.911, -9.844], [-7.856, -0.873, -9.825], [-6.309, 1.888, -9.753], [-1.563, 4.534, -7.938], [-3.146, 1.805, -7.932], [-4.721, -0.912, -7.912], [-0.003, 1.818, -7.896], [-6.291, 1.83, -7.852], [-3.14, -0.007, -7.33], [-1.58, 2.723, -7.322], [-6.291, -0.001, -7.298], [-4.702, 2.725, -7.3], [-0.013, 0.005, -7.292], [-6.29, -0.001, -5.428], [-3.145, -0.001, -5.45], [-4.713, 2.725, -5.43], [-0.007, 0.002, -5.424], [-1.577, 2.726, -5.444], [-7.868, -0.904, -4.75], [-4.715, -0.906, -4.751], [-6.291, 1.819, -4.752], [-1.578, 4.539, -4.751], [-3.143, 1.813, -4.753], [-7.864, -0.908, -2.798], [-4.718, -0.908, -2.798], [-6.291, 1.816, -2.798], [-1.573, 4.54, -2.798], [-3.145, 1.816, -2.798], [-6.291, 0.0, -2.226], [-3.145, 0.0, -2.226], [-4.718, 2.724, -2.226], [0.0, 0.0, -2.226], [-1.573, 2.724, -2.226], [-6.291, 0.0, -0.334], [-3.145, 0.0, -0.334], [-4.718, 2.724, -0.334], [0.0, 0.0, -0.334], [-1.573, 2.724, -0.334], [-7.864, -0.908, 0.334], [-4.718, -0.908, 0.334], [-6.291, 1.816, 0.334], [-1.573, 4.54, 0.334], [-3.145, 1.816, 0.334], [-7.864, -0.908, 2.3], [-4.718, -0.908, 2.3], [-6.291, 1.816, 2.3], [-1.573, 4.54, 2.3], [-3.145, 1.816, 2.3], [-6.291, 0.0, 2.872], [-3.145, 0.0, 2.872], [-4.718, 2.724, 2.872], [0.0, 0.0, 2.872], [-1.573, 2.724, 2.872], [-6.289, 0.005, 4.772], [-3.143, -0.001, 4.794], [-4.726, 2.727, 4.76], [-0.002, -0.009, 4.785], [-1.577, 2.731, 4.787], [-7.858, -0.909, 5.395], [-4.726, -0.918, 5.417], [-6.28, 1.819, 5.43], [-1.57, 4.544, 5.429], [-3.163, 1.83, 5.408], [-3.228, 0.048, 7.902], [-3.168, 1.837, 7.375], [0.009, 1.8, 7.354], [-6.264, 1.824, 7.411], [-1.571, 4.541, 7.528], [-4.738, -0.92, 7.385], [-6.304, -0.0, 7.927], [-1.563, 2.635, 7.912], [-7.79, -2.694, 7.96], [-4.709, 2.741, 8.04], [-1.636, 4.514, 9.82], [-4.762, -0.786, 10.601], [-6.335, -0.021, 9.785], [-1.532, 2.654, 9.826], [0.006, 0.0, 9.918], [-4.694, 2.75, 9.982], [-7.821, -0.898, 10.642], [-6.259, 1.732, 10.622], [-3.206, 0.064, 9.808], [-3.073, 1.811, 10.727], [-0.694, -0.606, 12.76], [-4.799, -2.432, 13.069], [-7.79, -1.003, 12.65], [-6.103, 0.368, 12.776], [-2.035, 2.024, 12.975], [-2.544, 3.29, 15.045], [-6.491, 1.783, 15.065], [0.187, 1.963, 15.198], [-3.697, 0.603, 15.434], [-4.833, -2.093, 16.07], [-0.899, -0.693, 16.018], [-5.562, -0.327, 17.65], [-1.655, 1.0, 17.688], [-2.775, 3.764, 18.342], [-6.66, 2.42, 18.2], [-3.922, 1.093, 18.803], [0.015, 2.531, 18.581], [-4.481, 2.307, 20.992], [-0.393, 4.087, 20.544]]}, "structure_relaxed_in_r2scan": {"lattice_angstrom": [[0.0, 5.448, 0.0], [-7.864, -2.724, 0.0], [-3.141, -3.469, 37.05]], "species": ["La", "La", "Cu", "Cu", "Cu", "Cu", "La", "La", "La", "N", "N", "N", "N", "N", "Ga", "Ga", "Ga", "Ga", "Ga", "N", "N", "N", "N", "N", "Al", "Al", "Al", "Al", "Al", "N", "N", "N", "N", "N", "Ga", "Ga", "Ga", "Ga", "Ga", "N", "N", "N", "N", "N", "Al", "Al", "Al", "Al", "Al", "N", "N", "N", "N", "N", "Ga", "Ga", "Ga", "Ga", "Ga", "N", "N", "N", "N", "N", "Al", "Al", "Al", "Al", "Al", "N", "N", "N", "N", "N", "Ga", "Ga", "Ga", "Ga", "Ga", "Al", "N", "N", "N", "N", "N", "Al", "Al", "Al", "Al", "Ga", "Ga", "N", "N", "N", "N", "Ga", "Ga", "N", "Ga", "La", "La", "N", "Cu", "Cu", "Cu", "Cu", "La", "La", "Cu", "Cu", "Cu", "Cu", "La", "La", "Cu", "Cu", "Cu", "Cu"], "cartesian_positions_angstrom": [[-2.673, 3.082, -16.113], [-6.35, 2.037, -16.153], [-7.527, -0.6, -15.442], [-3.546, 0.388, -14.755], [-0.708, 4.032, -14.211], [-5.557, -1.377, -14.171], [-0.741, 1.144, -12.751], [-5.857, 1.147, -12.633], [-3.213, 3.807, -12.397], [-1.593, 2.687, -10.61], [-3.142, -0.058, -10.562], [-7.844, -2.679, -10.568], [-4.714, 2.699, -10.59], [-6.301, 0.068, -10.497], [-1.514, 4.52, -9.882], [-3.15, 1.758, -9.886], [-4.768, -0.916, -9.852], [-7.857, -0.868, -9.839], [-6.306, 1.887, -9.785], [-1.563, 4.533, -7.906], [-3.148, 1.804, -7.903], [-4.725, -0.912, -7.891], [-0.004, 1.822, -7.88], [-6.29, 1.832, -7.853], [-3.142, -0.008, -7.334], [-1.581, 2.722, -7.323], [-6.294, 0.003, -7.31], [-4.706, 2.725, -7.308], [-0.008, 0.007, -7.304], [-6.29, 0.0, -5.419], [-3.144, -0.002, -5.434], [-4.714, 2.724, -5.418], [-0.004, 0.002, -5.416], [-1.576, 2.724, -5.427], [-7.866, -0.905, -4.758], [-4.716, -0.907, -4.759], [-6.291, 1.818, -4.759], [-1.576, 4.538, -4.759], [-3.144, 1.812, -4.76], [-7.864, -0.908, -2.798], [-4.718, -0.908, -2.798], [-6.291, 1.816, -2.798], [-1.573, 4.54, -2.798], [-3.145, 1.816, -2.798], [-6.291, 0.0, -2.226], [-3.145, 0.0, -2.226], [-4.718, 2.724, -2.226], [0.0, 0.0, -2.226], [-1.573, 2.724, -2.226], [-6.291, 0.0, -0.334], [-3.145, 0.0, -0.334], [-4.718, 2.724, -0.334], [0.0, 0.0, -0.334], [-1.573, 2.724, -0.334], [-7.864, -0.908, 0.334], [-4.718, -0.908, 0.334], [-6.291, 1.816, 0.334], [-1.573, 4.54, 0.334], [-3.145, 1.816, 0.334], [-7.864, -0.908, 2.3], [-4.718, -0.908, 2.3], [-6.291, 1.816, 2.3], [-1.573, 4.54, 2.3], [-3.145, 1.816, 2.3], [-6.291, 0.0, 2.872], [-3.145, 0.0, 2.872], [-4.718, 2.724, 2.872], [0.0, 0.0, 2.872], [-1.573, 2.724, 2.872], [-6.287, 0.004, 4.764], [-3.144, 0.001, 4.774], [-4.721, 2.725, 4.753], [0.002, -0.009, 4.767], [-1.576, 2.728, 4.77], [-7.859, -0.914, 5.407], [-4.721, -0.918, 5.43], [-6.279, 1.82, 5.441], [-1.57, 4.543, 5.436], [-3.158, 1.825, 5.424], [-3.197, 0.033, 7.931], [-3.162, 1.833, 7.38], [0.007, 1.797, 7.354], [-6.265, 1.828, 7.405], [-1.569, 4.542, 7.443], [-4.73, -0.915, 7.384], [-6.301, -0.0, 7.946], [-1.56, 2.67, 7.929], [-7.819, -2.712, 7.98], [-4.705, 2.742, 8.063], [-1.647, 4.514, 10.059], [-4.762, -0.773, 10.654], [-6.331, -0.016, 9.788], [-1.52, 2.67, 9.815], [0.002, -0.007, 9.907], [-4.683, 2.749, 9.986], [-7.818, -0.908, 10.651], [-6.261, 1.742, 10.636], [-3.196, 0.061, 9.816], [-3.05, 1.817, 10.727], [-0.586, -0.63, 12.901], [-4.76, -2.467, 13.101], [-7.775, -1.025, 12.632], [-6.029, 0.312, 12.769], [-2.003, 2.024, 12.999], [-2.513, 3.264, 15.104], [-6.45, 1.758, 15.17], [0.213, 1.919, 15.21], [-3.673, 0.592, 15.469], [-4.808, -2.09, 16.121], [-0.871, -0.758, 16.147], [-5.574, -0.278, 17.649], [-1.659, 1.008, 17.734], [-2.804, 3.779, 18.429], [-6.649, 2.457, 18.297], [-3.926, 1.097, 18.837], [-0.005, 2.565, 18.575], [-4.509, 2.306, 21.023], [-0.404, 4.077, 20.62]]}}, {"contact_face": "(0001)", "contact_strains_percent": [-3.2, -3.2], "area_angstrom2": 60.0, "formula": "Al28Cu24Ga28La16N60", "electron_barrier_eV": 0.91, "hole_barrier_eV": 3.27, "interface_energy_J_per_m2": 0.39, "rough_electron_barrier_at_the_opposite_face_eV": 1.96, "k_mesh": [4, 4, 1], "largest_force_eV_per_angstrom": 0.105, "relaxation_settled": true, "thickest_mixed_layer_angstrom": 0.6, "contact_atoms": 40, "contact_atoms_over_3.6_angstrom_from_the_semiconductors": 25, "structure_from_the_learned_potential": {"lattice_angstrom": [[-1.573, 8.172, 0.0], [-6.291, -5.448, 0.0], [-2.355, -0.442, 35.888]], "species": ["Cu", "Cu", "Cu", "Cu", "Cu", "Cu", "Cu", "Cu", "N", "La", "La", "La", "La", "N", "N", "N", "N", "N", "N", "N", "Ga", "Ga", "Ga", "Ga", "Ga", "Ga", "Ga", "N", "N", "N", "N", "N", "N", "N", "Al", "Al", "Al", "Al", "Al", "Al", "Al", "N", "N", "N", "N", "N", "N", "N", "Ga", "Ga", "Ga", "Ga", "Ga", "Ga", "Ga", "N", "N", "N", "N", "N", "N", "N", "Al", "Al", "Al", "Al", "Al", "Al", "Al", "N", "N", "N", "N", "N", "N", "N", "Ga", "Ga", "Ga", "Ga", "Ga", "Ga", "Ga", "N", "N", "N", "N", "N", "N", "N", "Al", "Al", "Al", "Al", "Al", "Al", "Al", "N", "N", "N", "N", "N", "N", "N", "Ga", "Ga", "Ga", "Ga", "Ga", "Ga", "Ga", "Al", "Al", "Al", "Al", "N", "N", "N", "N", "N", "N", "N", "Al", "Al", "Al", "N", "N", "N", "La", "La", "La", "La", "Cu", "Cu", "Cu", "Cu", "Cu", "Cu", "Cu", "Cu", "La", "La", "La", "La", "Cu", "Cu", "Cu", "Cu", "Cu", "Cu", "Cu", "Cu", "La", "La", "La", "La"], "cartesian_positions_angstrom": [[-4.726, 4.539, -14.929], [-3.11, 2.679, -14.817], [-5.565, -4.095, -14.838], [-2.342, -1.308, -14.815], [-6.292, 0.002, -14.815], [-3.949, 0.471, -14.728], [-0.768, 3.182, -14.733], [-1.583, 7.247, -14.735], [-4.72, 4.545, -13.01], [-4.542, -1.801, -12.648], [-2.442, 4.833, -12.649], [-5.614, 2.43, -12.65], [-1.58, 0.909, -12.386], [-1.593, 2.716, -10.684], [-3.132, -0.012, -10.682], [0.002, 0.018, -10.683], [-6.291, -0.002, -10.62], [-3.102, 5.413, -10.45], [-4.714, -2.668, -10.449], [-4.772, 2.701, -10.451], [-4.72, 4.54, -9.865], [-6.268, -3.61, -9.869], [-3.18, 1.827, -9.868], [-1.566, -0.942, -9.869], [-1.499, 4.508, -9.804], [-4.729, -0.828, -9.802], [-6.356, 1.766, -9.804], [-3.14, 1.81, -7.92], [-6.299, -3.635, -7.921], [-1.57, -0.9, -7.921], [-4.718, 4.539, -7.893], [-1.553, 4.522, -7.874], [-4.712, -0.883, -7.873], [-6.316, 1.807, -7.874], [-4.713, -2.723, -7.333], [-4.722, 2.727, -7.332], [-3.147, 5.442, -7.333], [-3.134, 0.006, -7.308], [-1.573, 2.711, -7.308], [-0.011, 0.006, -7.308], [-6.291, -0.001, -7.279], [-4.723, -2.723, -5.441], [-6.292, 0.0, -5.408], [-3.142, 0.001, -5.428], [-4.718, 2.721, -5.44], [-0.004, 0.004, -5.428], [-1.576, 2.72, -5.428], [-3.144, 5.452, -5.44], [-6.291, -3.629, -4.757], [-1.578, 4.539, -4.757], [-4.715, -0.911, -4.758], [-6.29, 1.822, -4.757], [-1.572, -0.91, -4.757], [-3.149, 1.816, -4.757], [-4.719, 4.541, -4.769], [-6.291, -3.632, -2.798], [-1.573, 4.54, -2.798], [-4.718, -0.908, -2.798], [-6.291, 1.816, -2.798], [-1.573, -0.908, -2.798], [-3.145, 1.816, -2.798], [-4.718, 4.54, -2.798], [-4.718, -2.724, -2.226], [-6.291, 0.0, -2.226], [-3.145, 0.0, -2.226], [-4.718, 2.724, -2.226], [0.0, 0.0, -2.226], [-1.573, 2.724, -2.226], [-3.145, 5.448, -2.226], [-4.718, -2.724, -0.334], [-6.291, 0.0, -0.334], [-3.145, 0.0, -0.334], [-4.718, 2.724, -0.334], [0.0, 0.0, -0.334], [-1.573, 2.724, -0.334], [-3.145, 5.448, -0.334], [-6.291, -3.632, 0.334], [-1.573, 4.54, 0.334], [-4.718, -0.908, 0.334], [-6.291, 1.816, 0.334], [-1.573, -0.908, 0.334], [-3.145, 1.816, 0.334], [-4.718, 4.54, 0.334], [-6.291, -3.632, 2.3], [-1.573, 4.54, 2.3], [-4.718, -0.908, 2.3], [-6.291, 1.816, 2.3], [-1.573, -0.908, 2.3], [-3.145, 1.816, 2.3], [-4.718, 4.54, 2.3], [-4.718, -2.724, 2.872], [-6.291, 0.0, 2.872], [-3.145, 0.0, 2.872], [-4.718, 2.724, 2.872], [0.0, 0.0, 2.872], [-1.573, 2.724, 2.872], [-3.145, 5.448, 2.872], [-4.676, -2.729, 4.783], [-6.29, 0.002, 4.756], [-3.166, -0.003, 4.829], [-4.735, 2.766, 4.783], [0.009, -0.015, 4.837], [-1.569, 2.742, 4.846], [-3.176, 5.415, 4.783], [-6.238, -3.61, 5.333], [-1.573, 4.614, 5.412], [-4.775, -0.939, 5.413], [-6.235, 1.784, 5.413], [-1.584, -0.961, 5.335], [-3.196, 1.844, 5.333], [-4.719, 4.541, 5.566], [-6.29, -0.001, 8.166], [0.009, 0.004, 7.457], [-1.584, 2.73, 7.433], [-3.149, -0.013, 7.479], [-4.738, -0.894, 7.399], [-6.297, 1.791, 7.401], [-1.55, 4.547, 7.399], [-6.277, -3.615, 7.39], [-3.171, 1.817, 7.389], [-1.567, -0.93, 7.389], [-4.718, 4.538, 7.569], [-4.738, -2.668, 8.149], [-4.759, 2.678, 8.151], [-3.087, 5.435, 8.15], [-4.943, -2.428, 9.953], [-4.862, 2.38, 9.955], [-2.776, 5.502, 9.953], [-0.698, 3.384, 10.842], [-7.727, 1.64, 10.847], [-4.155, 0.431, 10.861], [-4.716, 4.542, 11.016], [-1.57, 0.912, 12.759], [-2.358, 5.001, 13.177], [-5.498, 2.268, 13.185], [-4.719, -1.811, 13.185], [-6.29, 0.004, 12.972], [-3.121, 2.7, 13.098], [-5.533, -4.09, 13.09], [-2.35, -1.322, 13.103], [-1.587, 7.289, 15.026], [-4.723, 4.538, 15.118], [-0.8, 3.152, 15.023], [-3.911, 0.454, 15.06], [-5.507, -4.08, 17.076], [-2.36, -1.348, 17.084], [-6.286, 0.006, 17.017], [-3.144, 2.721, 17.084], [-5.501, 2.264, 17.074], [-2.351, 5.001, 17.032], [-4.719, -1.8, 17.072], [-1.575, 0.913, 17.075], [-1.569, 7.262, 19.063], [-4.711, 4.547, 19.086], [-0.785, 3.197, 19.061], [-3.942, 0.459, 19.175]]}, "structure_relaxed_in_r2scan": {"lattice_angstrom": [[-1.573, 8.172, 0.0], [-6.291, -5.448, 0.0], [-2.316, -0.422, 36.153]], "species": ["Cu", "Cu", "Cu", "Cu", "Cu", "Cu", "Cu", "Cu", "N", "La", "La", "La", "La", "N", "N", "N", "N", "N", "N", "N", "Ga", "Ga", "Ga", "Ga", "Ga", "Ga", "Ga", "N", "N", "N", "N", "N", "N", "N", "Al", "Al", "Al", "Al", "Al", "Al", "Al", "N", "N", "N", "N", "N", "N", "N", "Ga", "Ga", "Ga", "Ga", "Ga", "Ga", "Ga", "N", "N", "N", "N", "N", "N", "N", "Al", "Al", "Al", "Al", "Al", "Al", "Al", "N", "N", "N", "N", "N", "N", "N", "Ga", "Ga", "Ga", "Ga", "Ga", "Ga", "Ga", "N", "N", "N", "N", "N", "N", "N", "Al", "Al", "Al", "Al", "Al", "Al", "Al", "N", "N", "N", "N", "N", "N", "N", "Ga", "Ga", "Ga", "Ga", "Ga", "Ga", "Ga", "Al", "Al", "Al", "Al", "N", "N", "N", "N", "N", "N", "N", "Al", "Al", "Al", "N", "N", "N", "La", "La", "La", "La", "Cu", "Cu", "Cu", "Cu", "Cu", "Cu", "Cu", "Cu", "La", "La", "La", "La", "Cu", "Cu", "Cu", "Cu", "Cu", "Cu", "Cu", "Cu", "La", "La", "La", "La"], "cartesian_positions_angstrom": [[-4.734, 4.557, -14.986], [-3.12, 2.67, -14.887], [-5.586, -4.101, -14.901], [-2.358, -1.295, -14.867], [-6.311, -0.009, -14.858], [-3.967, 0.473, -14.804], [-0.778, 3.181, -14.774], [-1.595, 7.242, -14.804], [-4.734, 4.567, -13.062], [-4.568, -1.803, -12.671], [-2.471, 4.858, -12.68], [-5.612, 2.462, -12.671], [-1.591, 0.913, -12.436], [-1.594, 2.71, -10.636], [-3.125, -0.01, -10.635], [0.0, 0.023, -10.648], [-6.288, -0.002, -10.581], [-3.098, 5.414, -10.445], [-4.712, -2.666, -10.446], [-4.77, 2.703, -10.45], [-4.719, 4.542, -9.883], [-6.273, -3.61, -9.878], [-3.176, 1.822, -9.873], [-1.561, -0.935, -9.877], [-1.501, 4.502, -9.814], [-4.721, -0.828, -9.807], [-6.358, 1.771, -9.814], [-3.143, 1.81, -7.899], [-6.297, -3.633, -7.901], [-1.568, -0.902, -7.901], [-4.718, 4.54, -7.882], [-1.555, 4.524, -7.863], [-4.712, -0.885, -7.859], [-6.313, 1.809, -7.864], [-4.712, -2.723, -7.336], [-4.723, 2.729, -7.336], [-3.147, 5.442, -7.337], [-3.133, 0.004, -7.311], [-1.574, 2.713, -7.313], [-0.008, 0.007, -7.312], [-6.291, -0.0, -7.287], [-4.722, -2.723, -5.427], [-6.291, 0.0, -5.4], [-3.14, 0.001, -5.416], [-4.717, 2.72, -5.427], [-0.003, 0.004, -5.417], [-1.574, 2.719, -5.417], [-3.142, 5.45, -5.428], [-6.29, -3.629, -4.762], [-1.577, 4.538, -4.764], [-4.714, -0.911, -4.764], [-6.29, 1.82, -4.763], [-1.571, -0.911, -4.762], [-3.148, 1.816, -4.762], [-4.718, 4.54, -4.775], [-6.291, -3.632, -2.798], [-1.573, 4.54, -2.798], [-4.718, -0.908, -2.798], [-6.291, 1.816, -2.798], [-1.573, -0.908, -2.798], [-3.145, 1.816, -2.798], [-4.718, 4.54, -2.798], [-4.718, -2.724, -2.226], [-6.291, 0.0, -2.226], [-3.145, 0.0, -2.226], [-4.718, 2.724, -2.226], [0.0, 0.0, -2.226], [-1.573, 2.724, -2.226], [-3.145, 5.448, -2.226], [-4.718, -2.724, -0.334], [-6.291, 0.0, -0.334], [-3.145, 0.0, -0.334], [-4.718, 2.724, -0.334], [0.0, 0.0, -0.334], [-1.573, 2.724, -0.334], [-3.145, 5.448, -0.334], [-6.291, -3.632, 0.334], [-1.573, 4.54, 0.334], [-4.718, -0.908, 0.334], [-6.291, 1.816, 0.334], [-1.573, -0.908, 0.334], [-3.145, 1.816, 0.334], [-4.718, 4.54, 0.334], [-6.291, -3.632, 2.3], [-1.573, 4.54, 2.3], [-4.718, -0.908, 2.3], [-6.291, 1.816, 2.3], [-1.573, -0.908, 2.3], [-3.145, 1.816, 2.3], [-4.718, 4.54, 2.3], [-4.718, -2.724, 2.872], [-6.291, 0.0, 2.872], [-3.145, 0.0, 2.872], [-4.718, 2.724, 2.872], [0.0, 0.0, 2.872], [-1.573, 2.724, 2.872], [-3.145, 5.448, 2.872], [-4.687, -2.71, 4.776], [-6.291, -0.0, 4.774], [-3.153, -0.002, 4.762], [-4.745, 2.744, 4.775], [0.006, -0.005, 4.762], [-1.57, 2.732, 4.762], [-3.149, 5.414, 4.776], [-6.265, -3.616, 5.368], [-1.564, 4.543, 5.452], [-4.726, -0.901, 5.449], [-6.292, 1.806, 5.449], [-1.572, -0.938, 5.366], [-3.17, 1.833, 5.366], [-4.719, 4.54, 5.532], [-6.293, -0.002, 8.112], [-0.052, 0.06, 7.79], [-1.597, 2.646, 7.808], [-3.067, 0.021, 7.785], [-4.69, -0.854, 7.427], [-6.349, 1.813, 7.427], [-1.545, 4.488, 7.43], [-6.256, -3.594, 7.325], [-3.194, 1.829, 7.32], [-1.557, -0.951, 7.324], [-4.717, 4.538, 7.536], [-4.731, -2.656, 8.113], [-4.767, 2.675, 8.113], [-3.082, 5.431, 8.114], [-4.928, -2.439, 9.935], [-4.846, 2.385, 9.936], [-2.802, 5.516, 9.938], [-0.634, 3.366, 10.864], [-7.763, 1.606, 10.846], [-4.151, 0.458, 10.825], [-4.714, 4.531, 10.953], [-1.561, 0.898, 12.926], [-2.337, 4.987, 13.222], [-5.488, 2.227, 13.255], [-4.715, -1.833, 13.248], [-6.267, -0.008, 13.122], [-3.113, 2.698, 13.184], [-5.517, -4.115, 13.197], [-2.34, -1.333, 13.181], [-1.586, 7.235, 15.167], [-4.704, 4.532, 15.222], [-0.786, 3.138, 15.156], [-3.896, 0.43, 15.178], [-5.487, -4.104, 17.13], [-2.335, -1.377, 17.223], [-6.277, -0.012, 17.174], [-3.136, 2.711, 17.216], [-5.485, 2.255, 17.18], [-2.332, 4.984, 17.185], [-4.697, -1.803, 17.174], [-1.559, 0.916, 17.183], [-1.545, 7.314, 19.214], [-4.731, 4.535, 19.211], [-0.724, 3.177, 19.195], [-3.91, 0.465, 19.313]]}}, {"contact_face": "(10-10)", "contact_strains_percent": [-3.2, -6.7], "area_angstrom2": 60.0, "formula": "Al28Cu24Ga33La16N62", "electron_barrier_eV": 1.8, "hole_barrier_eV": 2.38, "interface_energy_J_per_m2": 0.58, "rough_electron_barrier_at_the_opposite_face_eV": 1.44, "k_mesh": [4, 4, 1], "largest_force_eV_per_angstrom": 0.059, "relaxation_settled": true, "thickest_mixed_layer_angstrom": 0.0, "contact_atoms": 40, "contact_atoms_over_3.6_angstrom_from_the_semiconductors": 28, "structure_from_the_learned_potential": {"lattice_angstrom": [[-1.573, 8.172, 0.0], [-6.291, -5.448, 0.0], [0.565, -0.525, 36.549]], "species": ["Cu", "Cu", "Cu", "Cu", "Cu", "Cu", "Cu", "Cu", "La", "La", "La", "La", "N", "N", "N", "N", "N", "N", "N", "Ga", "Ga", "Ga", "Ga", "Ga", "Ga", "Ga", "N", "N", "N", "N", "N", "N", "N", "Al", "Al", "Al", "Al", "Al", "Al", "Al", "N", "N", "N", "N", "N", "N", "N", "Ga", "Ga", "Ga", "Ga", "Ga", "Ga", "Ga", "N", "N", "N", "N", "N", "N", "N", "Al", "Al", "Al", "Al", "Al", "Al", "Al", "N", "N", "N", "N", "N", "N", "N", "Ga", "Ga", "Ga", "Ga", "Ga", "Ga", "Ga", "N", "N", "N", "N", "N", "N", "N", "Al", "Al", "Al", "Al", "Al", "Al", "Al", "N", "N", "N", "N", "N", "N", "N", "Ga", "Ga", "Ga", "Ga", "Ga", "Ga", "Ga", "Al", "Al", "N", "N", "N", "N", "N", "N", "N", "Al", "Al", "Al", "Al", "Al", "Ga", "Ga", "N", "N", "N", "N", "Ga", "N", "Ga", "Ga", "N", "La", "La", "La", "La", "Cu", "Cu", "Cu", "Cu", "Cu", "Cu", "Cu", "Cu", "La", "La", "La", "La", "Cu", "Cu", "Cu", "Cu", "Cu", "Cu", "Cu", "Cu", "La", "La", "La", "La"], "cartesian_positions_angstrom": [[-7.61, 2.755, -15.34], [-1.67, 2.258, -15.34], [-4.821, -0.446, -15.316], [-4.412, 5.448, -15.311], [-3.282, 0.917, -14.093], [-6.116, 4.213, -14.107], [-2.826, 6.8, -14.084], [-6.278, -1.918, -14.111], [-6.141, 1.24, -12.629], [-0.807, 1.148, -12.528], [-3.714, -1.606, -12.452], [-3.114, 3.783, -12.472], [-1.589, 2.712, -10.646], [-4.72, 2.701, -10.681], [-3.132, -0.057, -10.592], [-3.186, 5.394, -10.641], [-7.819, 2.728, -10.565], [-4.743, -2.681, -10.511], [-6.276, 0.062, -10.531], [-1.542, -0.954, -9.905], [-3.166, 1.761, -9.912], [-1.543, 4.551, -9.887], [-4.769, 4.507, -9.856], [-6.269, -3.589, -9.79], [-4.747, -0.867, -9.768], [-6.27, 1.876, -9.76], [-3.147, 1.811, -7.943], [-1.563, -0.919, -7.938], [-1.571, 4.54, -7.937], [-4.724, 4.528, -7.913], [-6.298, -3.63, -7.876], [-4.72, -0.9, -7.858], [-6.283, 1.827, -7.855], [-3.147, 5.444, -7.334], [-1.588, 2.728, -7.323], [-3.129, 0.001, -7.322], [-0.013, -0.003, -7.3], [-4.7, 2.723, -7.299], [-4.714, -2.726, -7.296], [-6.3, -0.001, -7.293], [-4.716, -2.726, -5.425], [-6.298, 0.0, -5.422], [-3.14, 0.002, -5.44], [-4.713, 2.723, -5.427], [-0.005, 0.001, -5.427], [-1.579, 2.727, -5.442], [-3.147, 5.448, -5.449], [-6.296, -3.628, -4.756], [-1.579, 4.54, -4.754], [-4.716, -0.905, -4.757], [-6.292, 1.82, -4.754], [-1.575, -0.912, -4.755], [-3.142, 1.814, -4.752], [-4.714, 4.54, -4.754], [-6.291, -3.632, -2.798], [-1.573, 4.54, -2.798], [-4.718, -0.908, -2.798], [-6.291, 1.816, -2.798], [-1.573, -0.908, -2.798], [-3.145, 1.816, -2.798], [-4.718, 4.54, -2.798], [-4.718, -2.724, -2.226], [-6.291, 0.0, -2.226], [-3.145, 0.0, -2.226], [-4.718, 2.724, -2.226], [0.0, 0.0, -2.226], [-1.573, 2.724, -2.226], [-3.145, 5.448, -2.226], [-4.718, -2.724, -0.334], [-6.291, 0.0, -0.334], [-3.145, 0.0, -0.334], [-4.718, 2.724, -0.334], [0.0, 0.0, -0.334], [-1.573, 2.724, -0.334], [-3.145, 5.448, -0.334], [-6.291, -3.632, 0.334], [-1.573, 4.54, 0.334], [-4.718, -0.908, 0.334], [-6.291, 1.816, 0.334], [-1.573, -0.908, 0.334], [-3.145, 1.816, 0.334], [-4.718, 4.54, 0.334], [-6.291, -3.632, 2.3], [-1.573, 4.54, 2.3], [-4.718, -0.908, 2.3], [-6.291, 1.816, 2.3], [-1.573, -0.908, 2.3], [-3.145, 1.816, 2.3], [-4.718, 4.54, 2.3], [-4.718, -2.724, 2.872], [-6.291, 0.0, 2.872], [-3.145, 0.0, 2.872], [-4.718, 2.724, 2.872], [0.0, 0.0, 2.872], [-1.573, 2.724, 2.872], [-3.145, 5.448, 2.872], [-4.708, -2.721, 4.774], [-6.277, 0.012, 4.758], [-3.158, -0.015, 4.788], [-4.734, 2.729, 4.778], [0.001, -0.02, 4.788], [-1.57, 2.729, 5.008], [-3.154, 5.462, 4.755], [-6.208, -3.682, 5.383], [-1.57, 4.665, 5.408], [-4.743, -0.914, 5.435], [-6.287, 1.803, 5.444], [-1.582, -0.913, 5.43], [-3.224, 1.776, 5.373], [-4.703, 4.547, 5.407], [-1.562, 2.768, 7.267], [-3.161, 5.426, 8.036], [-1.573, -0.951, 7.38], [-1.57, 4.592, 7.405], [-4.741, -0.909, 7.385], [-6.287, 1.789, 7.399], [-3.146, 1.826, 7.527], [-6.281, -3.63, 7.53], [-4.725, 4.535, 7.347], [-3.147, -0.098, 7.947], [-1.579, 8.072, 7.978], [-4.806, 2.774, 7.983], [-4.636, -2.68, 7.978], [-6.289, -0.006, 8.095], [-3.007, 1.873, 9.738], [-6.343, -3.562, 9.837], [-3.135, -0.0, 9.794], [-1.514, 8.183, 9.822], [-6.278, 0.034, 9.96], [-4.632, -2.693, 9.886], [-4.144, 4.739, 10.345], [-4.652, 2.808, 9.905], [-6.297, 1.864, 10.658], [-4.648, -0.829, 10.648], [-1.571, 2.542, 10.713], [-1.582, -0.629, 11.501], [-1.073, 4.574, 11.966], [-4.822, -3.497, 12.453], [-3.857, 2.016, 12.629], [-4.449, -0.841, 13.217], [-6.798, 1.987, 13.259], [-3.787, 4.96, 13.276], [-0.995, 1.43, 13.769], [-2.758, 0.154, 14.716], [-2.326, 6.428, 14.568], [-5.927, -2.207, 14.784], [-5.294, 3.393, 14.825], [-0.072, 0.558, 16.349], [-3.289, -2.192, 16.233], [-2.448, 3.397, 15.763], [-5.679, 0.573, 15.776], [-1.861, 5.778, 17.368], [-4.911, 2.962, 17.383], [-3.107, 0.861, 17.277], [-6.278, -1.828, 17.373], [-6.547, 1.646, 18.716], [-3.385, 4.389, 18.703], [-1.611, 2.277, 18.666], [-4.713, -0.424, 18.685], [-4.838, -3.47, 19.553], [-1.727, -0.753, 19.572], [-0.904, 4.672, 20.4], [-4.073, 1.997, 20.384]]}, "structure_relaxed_in_r2scan": {"lattice_angstrom": [[-1.573, 8.172, 0.0], [-6.291, -5.448, 0.0], [0.553, -0.539, 36.749]], "species": ["Cu", "Cu", "Cu", "Cu", "Cu", "Cu", "Cu", "Cu", "La", "La", "La", "La", "N", "N", "N", "N", "N", "N", "N", "Ga", "Ga", "Ga", "Ga", "Ga", "Ga", "Ga", "N", "N", "N", "N", "N", "N", "N", "Al", "Al", "Al", "Al", "Al", "Al", "Al", "N", "N", "N", "N", "N", "N", "N", "Ga", "Ga", "Ga", "Ga", "Ga", "Ga", "Ga", "N", "N", "N", "N", "N", "N", "N", "Al", "Al", "Al", "Al", "Al", "Al", "Al", "N", "N", "N", "N", "N", "N", "N", "Ga", "Ga", "Ga", "Ga", "Ga", "Ga", "Ga", "N", "N", "N", "N", "N", "N", "N", "Al", "Al", "Al", "Al", "Al", "Al", "Al", "N", "N", "N", "N", "N", "N", "N", "Ga", "Ga", "Ga", "Ga", "Ga", "Ga", "Ga", "Al", "Al", "N", "N", "N", "N", "N", "N", "N", "Al", "Al", "Al", "Al", "Al", "Ga", "Ga", "N", "N", "N", "N", "Ga", "N", "Ga", "Ga", "N", "La", "La", "La", "La", "Cu", "Cu", "Cu", "Cu", "Cu", "Cu", "Cu", "Cu", "La", "La", "La", "La", "Cu", "Cu", "Cu", "Cu", "Cu", "Cu", "Cu", "Cu", "La", "La", "La", "La"], "cartesian_positions_angstrom": [[-7.604, 2.762, -15.361], [-1.691, 2.28, -15.402], [-4.846, -0.435, -15.343], [-4.412, 5.463, -15.353], [-3.321, 0.979, -14.136], [-6.096, 4.201, -14.138], [-2.782, 6.743, -14.105], [-6.339, -1.878, -14.147], [-6.075, 1.293, -12.638], [-0.858, 1.108, -12.564], [-3.757, -1.593, -12.496], [-3.051, 3.87, -12.547], [-1.584, 2.71, -10.628], [-4.726, 2.703, -10.63], [-3.133, -0.058, -10.568], [-3.178, 5.387, -10.597], [-7.833, 2.74, -10.544], [-4.727, -2.671, -10.486], [-6.278, 0.068, -10.519], [-1.546, -0.957, -9.912], [-3.164, 1.769, -9.93], [-1.537, 4.546, -9.895], [-4.762, 4.505, -9.862], [-6.268, -3.586, -9.818], [-4.745, -0.863, -9.774], [-6.282, 1.875, -9.763], [-3.146, 1.81, -7.926], [-1.564, -0.92, -7.916], [-1.568, 4.538, -7.919], [-4.722, 4.528, -7.89], [-6.298, -3.627, -7.877], [-4.721, -0.898, -7.844], [-6.287, 1.828, -7.843], [-3.146, 5.443, -7.337], [-1.587, 2.726, -7.331], [-3.129, 0.002, -7.327], [-0.015, 0.002, -7.309], [-4.699, 2.722, -7.304], [-4.714, -2.726, -7.307], [-6.3, 0.001, -7.297], [-4.717, -2.726, -5.418], [-6.297, -0.0, -5.412], [-3.139, 0.001, -5.429], [-4.712, 2.721, -5.416], [-0.004, 0.002, -5.419], [-1.576, 2.726, -5.433], [-3.145, 5.446, -5.436], [-6.294, -3.629, -4.759], [-1.578, 4.538, -4.757], [-4.715, -0.906, -4.761], [-6.292, 1.819, -4.757], [-1.573, -0.912, -4.759], [-3.141, 1.813, -4.756], [-4.715, 4.54, -4.758], [-6.291, -3.632, -2.798], [-1.573, 4.54, -2.798], [-4.718, -0.908, -2.798], [-6.291, 1.816, -2.798], [-1.573, -0.908, -2.798], [-3.145, 1.816, -2.798], [-4.718, 4.54, -2.798], [-4.718, -2.724, -2.226], [-6.291, 0.0, -2.226], [-3.145, 0.0, -2.226], [-4.718, 2.724, -2.226], [0.0, 0.0, -2.226], [-1.573, 2.724, -2.226], [-3.145, 5.448, -2.226], [-4.718, -2.724, -0.334], [-6.291, 0.0, -0.334], [-3.145, 0.0, -0.334], [-4.718, 2.724, -0.334], [0.0, 0.0, -0.334], [-1.573, 2.724, -0.334], [-3.145, 5.448, -0.334], [-6.291, -3.632, 0.334], [-1.573, 4.54, 0.334], [-4.718, -0.908, 0.334], [-6.291, 1.816, 0.334], [-1.573, -0.908, 0.334], [-3.145, 1.816, 0.334], [-4.718, 4.54, 0.334], [-6.291, -3.632, 2.3], [-1.573, 4.54, 2.3], [-4.718, -0.908, 2.3], [-6.291, 1.816, 2.3], [-1.573, -0.908, 2.3], [-3.145, 1.816, 2.3], [-4.718, 4.54, 2.3], [-4.718, -2.724, 2.872], [-6.291, 0.0, 2.872], [-3.145, 0.0, 2.872], [-4.718, 2.724, 2.872], [0.0, 0.0, 2.872], [-1.573, 2.724, 2.872], [-3.145, 5.448, 2.872], [-4.717, -2.719, 4.763], [-6.283, 0.001, 4.761], [-3.152, -0.001, 4.769], [-4.721, 2.72, 4.763], [0.002, -0.002, 4.766], [-1.569, 2.725, 4.768], [-3.152, 5.447, 4.761], [-6.279, -3.634, 5.431], [-1.566, 4.554, 5.414], [-4.724, -0.91, 5.453], [-6.29, 1.809, 5.442], [-1.576, -0.906, 5.42], [-3.149, 1.816, 5.429], [-4.727, 4.535, 5.417], [-1.556, 2.764, 7.9], [-3.149, 5.446, 7.905], [-1.577, -0.918, 7.381], [-1.568, 4.579, 7.37], [-4.724, -0.913, 7.418], [-6.289, 1.807, 7.398], [-3.145, 1.821, 7.387], [-6.274, -3.628, 7.387], [-4.73, 4.528, 7.386], [-3.138, -0.009, 7.982], [-1.577, 8.159, 7.976], [-4.731, 2.708, 7.978], [-4.711, -2.718, 8.016], [-6.292, 0.007, 8.051], [-3.02, 1.865, 10.334], [-6.341, -3.656, 10.406], [-3.12, 0.015, 9.844], [-1.567, 8.15, 9.829], [-6.252, 0.063, 9.93], [-4.614, -2.728, 9.956], [-4.298, 4.71, 10.231], [-4.679, 2.783, 9.91], [-6.311, 1.889, 10.631], [-4.655, -0.824, 10.646], [-1.507, 2.822, 9.733], [-1.605, -0.688, 11.534], [-1.267, 4.364, 11.564], [-4.585, -3.376, 12.694], [-4.204, 1.914, 13.031], [-4.582, -0.767, 13.25], [-7.008, 2.014, 13.331], [-3.597, 4.85, 13.532], [-1.11, 1.711, 13.324], [-2.631, 0.153, 14.705], [-2.284, 6.363, 14.831], [-6.031, -2.096, 14.839], [-5.305, 3.415, 15.114], [-0.156, 0.669, 16.316], [-3.316, -2.129, 16.377], [-2.428, 3.349, 15.923], [-5.706, 0.584, 15.978], [-1.953, 5.882, 17.442], [-4.97, 3.028, 17.54], [-3.086, 0.8, 17.364], [-6.258, -1.856, 17.481], [-6.647, 1.752, 18.806], [-3.438, 4.454, 18.8], [-1.592, 2.22, 18.766], [-4.663, -0.488, 18.797], [-4.872, -3.476, 19.734], [-1.747, -0.748, 19.76], [-0.906, 4.695, 20.392], [-4.084, 1.995, 20.419]]}}], "notes_on_the_results": {"notes": ["in 1 of its 4 cells the two crystals have mixed, so the interface isn't abrupt: the barrier there is that of the mixed layer found, and not of the contact's own crystal and face, and the interface energy includes the heat of that reaction, as far as this thin cell and short search let it go", "the search could add or remove atoms at the chemical potentials given, as if from a reservoir, and the interface energy includes what that gained; had the two crystals been their only source, with pure elements left over or the alloy's proportions shifted, the same cells would give 0.82 J/m², or less if those elements reacted in turn"]}, "run_times": ["structure search with the learned potential PET-MAD, 5 runs (117 to 174 atoms): 369 to 1,004 s each on 16 vCPUs (AMD EPYC, Intel Xeon).", "r²SCAN relaxation in our DFT code, 4 runs (117 to 163 atoms): 350 to 425 s each on 16 vCPUs (AMD EPYC).", "r²SCAN single point in our DFT code (117 atoms): 802 s on 16 vCPUs (AMD EPYC).", "r²SCAN single point in our DFT code, 3 runs (118 to 163 atoms): 161 to 232 s each on 16 vCPUs (AMD EPYC)."]}